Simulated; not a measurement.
{"property": "hyperfine couplings of a paramagnetic defect, as ESR and ENDOR would see them", "host": "α-quartz SiO₂", "formula": "SiO2", "defect": "C on a site of O next to Ge on a site of Si", "symbol": "C_O–Ge_Si", "charge": -1, "spin_S": "1/2", "method": "Every coupling is calculated by DFT, and not measured, in the plane-wave PAW program VASP 6.6.1 (a patched build), with the tensors as in Szász, Hornos, Marsman and Gali (Phys. Rev. B 88, 075202). Each is under its method's name: the screened hybrid HSE06; DD-PBE0, an unscreened hybrid with a share of 1/ε∞ = 0.417 of exact exchange (with ε∞ from r²SCAN in our DFT code); the meta-GGA r²SCAN; or the GGA PBEsol. With less exact exchange a trapped carrier tends to spread further. The cell has 144 sites, on r²SCAN's lattice from our DFT code, with the Γ point alone, a cutoff of 400 eV and the PAW files C, Ge_d_GW, O and Si_GW. The starting structure and the spin came from an earlier search over sites, shapes and spins, in r²SCAN and HSE06 in our DFT code. HSE06 relaxed it at that spin, aiming at forces under 0.05 eV/Å. Each method was then made self-consistent at that one structure and spin, from HSE06's orbitals. The contact term includes VASP's perturbative term for the core's polarisation at C and O, which VASP finds with a GGA's potential in every method. It leaves out the frozen core's polarisation at Ge and Si. The calculation is scalar-relativistic, with no spin–orbit coupling, and so has no g shift and no orbital term. It has no vibrations either. Nuclear spins, moments and abundances are from EasySpin's table, after Stone (IAEA INDC(NDS)-0658 and 0650).", "lab_check": "For nuclei other than transition-metal guests' own, the method passed its check against 73 measured couplings of 45 centres: HSE06's median error in a coupling's size was 7%, with 65 within 30%. DD-PBE0's was 7%, r²SCAN's 10% and PBEsol's 19%. HSE06's median error in 16 measured quadrupole couplings' sizes was 8%, and 58 of 71 centres had the point group of their source's model. Signs weren't checked, and many of the measured values were read from abstracts or from others' tables. Another 8 measured centres have no finished calculation.", "known_error": "In tests in HSE06 on a few centres, the largest coupling of the atom with the most spin changed by up to 7% in a cell twice as large (5 centres, in SiC, AlN, Si₃N₄ and HfO₂), by up to 3% with a higher cutoff and finer grids (9 centres), and by under 1% when relaxed further (10). In the first two of those tests, weaker couplings changed by up to 11% and 6%. All of those were at the Γ point. For five more centres in smaller cells of InGaZnO₄, In₂O₃ and ZnO, three of them at a mean-value point, the higher cutoff and finer grids changed none by over 4%. In narrower gaps the spin reaches further, and the errors are larger: for Se⁺ in Si, in PBEsol, 512 sites on a mesh changed the nearest Si's coupling by about 20%, and a weaker one by over a factor of two. Each PAW file was tested on a few small radicals or free ions, against all-electron X2C in PySCF in the same functional, with the coupling's operator by our own code. Each isotope below has VASP's error in a for the worst test with s-like spin, and for the worst with pure p or d spin, whose a comes from polarisation alone, where there was such a test. Those errors are percentages of the all-electron HSE06 value, and a positive one lies on the side away from zero. With p or d spin, much of r²SCAN's and PBEsol's difference from HSE06 in a is this error in the core's treatment, so b and the atoms' spins compare the functionals more fairly. The field gradients weren't tested in that way. Quadrupole couplings of B, Zn, Ga, Ge and In may be somewhat off. Searching 61 defects again, with three times the random moves, found a lower state at 7 of their 183 stable charges (4%).", "definitions": "Couplings are for H = S·A·I, with the state's whole spin S, and include the sign of the isotope's magnetic moment. The isotropic part a is the contact term. The axial part b is half of the dipolar principal value of largest size, so an axial tensor has a + 2b along its axis and a − b across it. At g = 2, 28.0 MHz splits a line by 1 mT. Vzz is the electric field gradient's principal value of largest size, and η is |Vxx − Vyy|/|Vzz|. In the methods other than HSE06, b and Vzz are from the principal values whose axes lie nearest to HSE06's. An atom's spin is the net spin, in electrons, of all the space that is nearer to it than to any other atom, so a vacancy's is shared among its neighbours. The parts by angular momentum are those within its PAW sphere, which misses much of a diffuse orbital and can take in some of a neighbour's. Places are in Å from the defect's middle. They and the axes are in the Cartesian frame of the primitive cell below. A small v is a vacancy.", "structure_in_HSE06": {"in_words": "One Ge lies on a 4-fold site of Si, with 3 O at 1.78 Å and 1 C at 1.82 Å. One C lies 0.46 Å from a 2-fold site of O, with 1 Si at 1.76 Å and 1 Ge at 1.82 Å. Those two atoms are 1.82 Å apart.", "atoms_as_element_x_y_z_spin": ["Ge 0.12 0.56 0.71 0.03", "C -0.12 -0.56 -0.71 0.82", "Si 1.11 -1.76 -1.07 0.04", "O -0.80 0.09 2.15 0.02", "O 1.69 0.97 1.45 0.00", "O -0.48 2.18 0.28 0.01"]}, "spin_on_all_atoms_by_element": {"HSE06": {"C": 0.82, "Ge": 0.03, "O": 0.11, "Si": 0.04}, "DD-PBE0": {"C": 0.83, "Ge": 0.03, "O": 0.1, "Si": 0.04}, "r²SCAN": {"C": 0.82, "Ge": 0.03, "O": 0.12, "Si": 0.04}, "PBEsol": {"C": 0.79, "Ge": 0.03, "O": 0.13, "Si": 0.04}}, "isotopes": {"¹³C": {"I": "1/2", "γ/2π_MHz/T": 10.708, "natural_abundance_percent": 1.07, "tests_on_radicals": {"with s-like spin": {"all_electron_a_in_HSE06_MHz": 288, "VASP's_error_percent": {"HSE06": 1, "r²SCAN": 9, "PBEsol": 5}}, "with pure p spin": {"all_electron_a_in_HSE06_MHz": 83.2, "VASP's_error_percent": {"HSE06": 5, "r²SCAN": 40, "PBEsol": 19}}, "VASP's_error_in_b_in_HSE06_percent": 3}}, "⁷³Ge": {"I": "9/2", "γ/2π_MHz/T": -1.49, "Q_barn": -0.19, "natural_abundance_percent": 7.73, "tests_on_radicals": {"with s-like spin": {"all_electron_a_in_HSE06_MHz": -209, "VASP's_error_percent": {"HSE06": -3, "r²SCAN": -4, "PBEsol": 0}}, "with pure p spin": {"all_electron_a_in_HSE06_MHz": -60.2, "VASP's_error_percent": {"HSE06": -12, "r²SCAN": -18, "PBEsol": 1}}, "VASP's_error_in_b_in_HSE06_percent": -1}}, "²⁹Si": {"I": "1/2", "γ/2π_MHz/T": -8.465, "natural_abundance_percent": 4.6832, "tests_on_radicals": {"with s-like spin": {"all_electron_a_in_HSE06_MHz": -416, "VASP's_error_percent": {"HSE06": 1, "r²SCAN": -5, "PBEsol": 2}}, "with pure p spin": {"all_electron_a_in_HSE06_MHz": -145, "VASP's_error_percent": {"HSE06": 3, "r²SCAN": -15, "PBEsol": 8}}, "VASP's_error_in_b_in_HSE06_percent": -1}}, "¹⁷O": {"I": "5/2", "γ/2π_MHz/T": -5.774, "Q_barn": -0.0256, "natural_abundance_percent": 0.038, "tests_on_radicals": {"with s-like spin": {"all_electron_a_in_HSE06_MHz": -275, "VASP's_error_percent": {"HSE06": 3, "r²SCAN": 15, "PBEsol": 6}}, "with pure p spin": {"all_electron_a_in_HSE06_MHz": -58.8, "VASP's_error_percent": {"HSE06": 5, "r²SCAN": 69, "PBEsol": 19}}, "VASP's_error_in_b_in_HSE06_percent": 2}}}, "about_the_shells": "No symmetry was imposed on the runs. The approximate point group has those of the crystal's operations that keep the nearby atoms within 0.07 Å (0.2 Å in a flexible network, if its bonds match), and the main spins and their couplings within 15%, in HSE06 or on a mesh if one was run. Spins and tensors are averaged over it, since the supercell and its k-point often have less symmetry than the defect. Where they split like nuclei by more than that, the group found is too low. A shell is the nuclei of one element that lie about as far from the defect's middle and whose principal values match within about 5% of the largest, by symmetry or by chance. Its values are their mean, and its place, neighbours and axis are those of one of them. Only the defect's own atoms, those with the most spin and the most strongly coupled are given, and none that lies nearly as close to the defect's image in the next cell. The values are for one frozen structure, whose spin can be gathered on fewer atoms than ESR finds. A real centre that hops or tunnels between like distortions shows their average, and one on another of the host's sites may differ.", "approximate_point_group": "C1", "shells": [{"nucleus": "¹³C", "count": 1, "role": "the defect's own and the one with the most spin in HSE06", "place_Å": "-0.12 -0.56 -0.71", "neighbours": "1 Si at 1.76 Å and 1 Ge at 1.82 Å", "spin_on_each_atom": {"HSE06": 0.818, "DD-PBE0": 0.829, "r²SCAN": 0.818, "PBEsol": 0.792}, "spin_in_its_sphere_in_HSE06": {"s": 0.021, "p": 0.366}, "isotropic_a_MHz": {"HSE06": 57.4, "DD-PBE0": 62.8, "r²SCAN": 122, "PBEsol": 51.0}, "core's_part_of_a_in_HSE06_MHz": -74.3, "axial_b_MHz": {"HSE06": 66.0, "DD-PBE0": 65.8, "r²SCAN": 67.5, "PBEsol": 63.5}, "principal_values_in_HSE06_MHz": [189, -9.18, -8.05], "axis_of_b_in_HSE06": "0.50 0.64 -0.58"}, {"nucleus": "⁷³Ge", "count": 1, "role": "the defect's own", "place_Å": "0.12 0.56 0.71", "from_the_nearest_atom_with_the_most_spin_Å": 1.82, "neighbours": "3 O at 1.78 Å and 1 C at 1.82 Å", "spin_on_each_atom": {"HSE06": 0.034, "DD-PBE0": 0.033, "r²SCAN": 0.031, "PBEsol": 0.035}, "spin_in_its_sphere_in_HSE06": {"s": -0.008, "p": 0.004, "d": 0.016}, "isotropic_a_MHz": {"HSE06": 29.4, "DD-PBE0": 31.3, "r²SCAN": 27.3, "PBEsol": 30.1}, "axial_b_MHz": {"HSE06": -1.92, "DD-PBE0": -1.88, "r²SCAN": -1.98, "PBEsol": -2.0}, "principal_values_in_HSE06_MHz": [31.8, 31.0, 25.6], "axis_of_b_in_HSE06": "-0.55 -0.55 0.63", "quadrupole_coupling_eQVzz/h_MHz": {"HSE06": 76.2, "DD-PBE0": 80.7, "r²SCAN": 72.9, "PBEsol": 68.8}, "η_in_HSE06": 0.22}, {"nucleus": "²⁹Si", "count": 1, "place_Å": "1.11 -1.76 -1.07", "from_the_nearest_atom_with_the_most_spin_Å": 1.76, "neighbours": "3 O at 1.63 to 1.65 Å and 1 C at 1.76 Å", "spin_on_each_atom": {"HSE06": 0.039, "DD-PBE0": 0.038, "r²SCAN": 0.035, "PBEsol": 0.041}, "spin_in_its_sphere_in_HSE06": {"s": -0.005, "p": 0.001, "d": 0.014}, "isotropic_a_MHz": {"HSE06": 45.3, "DD-PBE0": 48.9, "r²SCAN": 46.1, "PBEsol": 41.5}, "axial_b_MHz": {"HSE06": -3.08, "DD-PBE0": -3.04, "r²SCAN": -3.09, "PBEsol": -3.12}, "principal_values_in_HSE06_MHz": [49.2, 47.5, 39.1], "axis_of_b_in_HSE06": "0.46 0.68 -0.56"}, {"nucleus": "¹⁷O", "count": 1, "place_Å": "-0.80 0.09 2.15", "from_the_nearest_atom_with_the_most_spin_Å": 3.01, "neighbours": "1 Si at 1.59 Å and 1 Ge at 1.78 Å", "spin_on_each_atom": {"HSE06": 0.02, "DD-PBE0": 0.018, "r²SCAN": 0.022, "PBEsol": 0.024}, "spin_in_its_sphere_in_HSE06": {"s": 0.002, "p": 0.014}, "isotropic_a_MHz": {"HSE06": -15.2, "DD-PBE0": -15.2, "r²SCAN": -16.7, "PBEsol": -15.1}, "core's_part_of_a_in_HSE06_MHz": 2.11, "axial_b_MHz": {"HSE06": -3.13, "DD-PBE0": -2.93, "r²SCAN": -3.52, "PBEsol": -3.61}, "principal_values_in_HSE06_MHz": [-21.5, -12.1, -12.1], "axis_of_b_in_HSE06": "-0.14 0.39 0.91", "quadrupole_coupling_eQVzz/h_MHz": {"HSE06": -5.72, "DD-PBE0": -5.79, "r²SCAN": -5.47, "PBEsol": -5.5}, "η_in_HSE06": 0.44}, {"nucleus": "¹⁷O", "count": 1, "place_Å": "2.13 -1.22 -2.24", "from_the_nearest_atom_with_the_most_spin_Å": 2.81, "neighbours": "2 Si at 1.60 to 1.65 Å", "spin_on_each_atom": {"HSE06": 0.03, "DD-PBE0": 0.028, "r²SCAN": 0.032, "PBEsol": 0.035}, "spin_in_its_sphere_in_HSE06": {"s": 0.001, "p": 0.022}, "isotropic_a_MHz": {"HSE06": -8.02, "DD-PBE0": -8.93, "r²SCAN": -9.03, "PBEsol": -6.46}, "core's_part_of_a_in_HSE06_MHz": 3.87, "axial_b_MHz": {"HSE06": -5.06, "DD-PBE0": -4.78, "r²SCAN": -5.63, "PBEsol": -5.76}, "principal_values_in_HSE06_MHz": [-18.1, -3.04, -2.87], "axis_of_b_in_HSE06": "0.73 -0.52 -0.44", "quadrupole_coupling_eQVzz/h_MHz": {"HSE06": -5.04, "DD-PBE0": -5.14, "r²SCAN": -4.78, "PBEsol": -4.74}, "η_in_HSE06": 0.33}, {"nucleus": "¹⁷O", "count": 1, "place_Å": "0.38 -3.11 -1.64", "from_the_nearest_atom_with_the_most_spin_Å": 2.76, "neighbours": "2 Si at 1.59 to 1.63 Å", "spin_on_each_atom": {"HSE06": 0.008, "DD-PBE0": 0.007, "r²SCAN": 0.008, "PBEsol": 0.01}, "spin_in_its_sphere_in_HSE06": {"s": 0.001, "p": 0.004}, "isotropic_a_MHz": {"HSE06": -6.61, "DD-PBE0": -6.28, "r²SCAN": -6.94, "PBEsol": -7.03}, "core's_part_of_a_in_HSE06_MHz": 0.63, "axial_b_MHz": {"HSE06": -1.33, "DD-PBE0": -1.24, "r²SCAN": -1.52, "PBEsol": -1.52}, "principal_values_in_HSE06_MHz": [-9.27, -5.5, -5.08], "axis_of_b_in_HSE06": "-0.52 0.48 0.71", "quadrupole_coupling_eQVzz/h_MHz": {"HSE06": -5.15, "DD-PBE0": -5.24, "r²SCAN": -4.9, "PBEsol": -4.86}, "η_in_HSE06": 0.32}, {"nucleus": "¹⁷O", "count": 1, "place_Å": "-0.48 2.18 0.28", "from_the_nearest_atom_with_the_most_spin_Å": 2.93, "neighbours": "1 Si at 1.60 Å and 1 Ge at 1.78 Å", "spin_on_each_atom": {"HSE06": 0.011, "DD-PBE0": 0.01, "r²SCAN": 0.012, "PBEsol": 0.015}, "spin_in_its_sphere_in_HSE06": {"p": 0.009}, "isotropic_a_MHz": {"HSE06": -2.92, "DD-PBE0": -3.1, "r²SCAN": -3.12, "PBEsol": -2.46}, "core's_part_of_a_in_HSE06_MHz": 1.48, "axial_b_MHz": {"HSE06": -2.38, "DD-PBE0": -2.21, "r²SCAN": -2.72, "PBEsol": -2.79}, "principal_values_in_HSE06_MHz": [-7.68, -0.76, -0.31], "axis_of_b_in_HSE06": "0.59 -0.58 -0.56", "quadrupole_coupling_eQVzz/h_MHz": {"HSE06": -5.37, "DD-PBE0": -5.43, "r²SCAN": -5.1, "PBEsol": -5.16}, "η_in_HSE06": 0.39}, {"nucleus": "¹⁷O", "count": 1, "place_Å": "2.70 1.33 -1.68", "from_the_nearest_atom_with_the_most_spin_Å": 3.53, "neighbours": "2 Si at 1.61 to 1.62 Å", "spin_on_each_atom": {"HSE06": 0.009, "DD-PBE0": 0.009, "r²SCAN": 0.009, "PBEsol": 0.01}, "spin_in_its_sphere_in_HSE06": {"p": 0.002}, "isotropic_a_MHz": {"HSE06": -3.18, "DD-PBE0": -3.12, "r²SCAN": -3.79, "PBEsol": -3.3}, "core's_part_of_a_in_HSE06_MHz": 0.35, "axial_b_MHz": {"HSE06": -0.71, "DD-PBE0": -0.69, "r²SCAN": -0.82, "PBEsol": -0.69}, "principal_values_in_HSE06_MHz": [-4.59, -2.49, -2.45], "axis_of_b_in_HSE06": "0.84 0.36 -0.40", "quadrupole_coupling_eQVzz/h_MHz": {"HSE06": -5.59, "DD-PBE0": -5.68, "r²SCAN": -5.35, "PBEsol": -5.32}, "η_in_HSE06": 0.18}], "agreement_between_methods": {"about": "Each is against HSE06. The overlap is 1 − Σ|s − s′|/Σ(|s| + |s′|) over all atoms, and is 1 where their spins are the same. The counts and the mean are over the shells above that have a principal value of 5 MHz or more in HSE06, and the mean is of the changes' sizes, in the principal value whose axis lies nearest to that of HSE06's largest.", "DD-PBE0": {"overlap_of_the_atoms'_spins": 0.99, "shells_with_the_same_sign_of_a": "7 of 7", "same_strongest_shell": true, "mean_change_in_the_largest_principal_value_percent": 4}, "r²SCAN": {"overlap_of_the_atoms'_spins": 0.99, "shells_with_the_same_sign_of_a": "7 of 7", "same_strongest_shell": true, "mean_change_in_the_largest_principal_value_percent": 12}, "PBEsol": {"overlap_of_the_atoms'_spins": 0.97, "shells_with_the_same_sign_of_a": "7 of 7", "same_strongest_shell": true, "mean_change_in_the_largest_principal_value_percent": 5}}, "host_crystal": {"space_group": "P3_221", "primitive_cell_Å": ["4.9192 0.0000 0.0000", "-2.4596 4.2602 0.0000", "0.0000 0.0000 5.4160"], "supercell_matrix": [[-2, 1, 0], [-2, -3, 0], [2, 1, 2]], "nearest_image_Å": 13}, "run_times": ["a rough start in PBEsol or PBEsol+U, an HSE06 relaxation, and the couplings in HSE06 and then in the three other methods, in VASP (144 atoms): 3,437 s on 16 vCPUs (AMD EPYC)."]}